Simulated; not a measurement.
{"formula": "BaIrIn4", "space_group": "Pmma", "property": "pair of antisites", "of": {"defect": "In and Ir on each other's sites", "charge": 0}, "method": {"name": "r²SCAN supercell, relaxed in a fixed cell", "program": "dft", "known_error": "It wasn't checked against measurement; in our tests larger cells changed it by up to 0.52 eV, and may change it by more where the two atoms aren't neighbours or leave their sites."}, "notes": ["Two nearby atoms of unlike elements, from among Ba, In and Ir, were exchanged in a supercell of 48 atoms that repeats every 11.8 Å, and all atoms were relaxed in the fixed cell.", "An element's sites are numbered in the order in which the structure lists them.", "The values leave out spin–orbit coupling."], "structure": {"cell": {"a": 8.705, "b": 4.416, "c": 8.006}, "sites": [["Ba", "2e", 0.25, 0, 0.395], ["Ir", "2e", 0.25, 0, 0.8191], ["In", "2a", 0, 0, 0], ["In", "2f", 0.25, 0.5, 0.0567], ["In", "4j", 0.0695, 0.5, 0.7055]], "relaxed_in": "r²SCAN", "starting_structure": "a measured one from the Crystallography Open Database"}, "values": {"energy_to_exchange_two_nearby_atoms_eV": 2.1}, "ground_state": {"method": "r²SCAN", "program": "dft", "energy_above_hull_meV_per_atom": 2, "magnetic_order": "none"}, "notes_on_the_results": {"notes": ["The cheapest pair that stays exchanged is In2–Ir (2.91 Å), whose exchange takes 2.10 eV.", "The mean distance to the atoms that were nearest to each site goes from 3.10 to 2.94 Å with Ir on In2's site (7 In and 1 Ir, which end at 2.73 to 3.20 Å) and from 2.81 to 2.97 Å with In on Ir's site (7 In and 1 Ir, which end at 2.88 to 3.16 Å). The distances that shorten by 0.4 Å or more, to under 3.6 Å, are 2 In–Ir from 3.13 to 2.73 Å.", "A learned potential (PET-OMat) gave DFT its first guesses, and found no other low minimum by pushing the atoms around this pair, leaving aside any in which it goes back. Also relaxed: In1–Ir (2.61 Å), 0.01 eV higher; Ba–In3 (3.64 Å), 0.58 eV higher; In3–Ir (2.86 Å), 0.63 eV higher; Ba–In2 (3.49 Å), 0.64 eV higher; Ba–In3 (3.68 Å), 0.85 eV higher; Ba–Ir (4.68 Å) from its first guess, 4.46 eV higher; Ba–Ir (4.61 Å) from a pushed guess, 4.97 eV higher; Ba–Ir (4.68 Å) from a pushed guess, 5.08 eV higher; Ba–Ir (4.61 Å) from its first guess, 5.32 eV higher. Part of that comparison is only on the relaxation's coarser k-points. Ba–Ir (3.40 Å) doesn't count, since on relaxing one of the two atoms goes back to its own site. A further pair was relaxed only with that potential, which puts Ba–In1 (3.84 Å) higher, though it can misrank them."]}, "run_times": {"this_property": ["The learned potential PET-OMat, relaxations of a supercell with an antisite pair, 2 runs (48 atoms): 52 s (8 defect positions) and 74 s (2 defect positions) on 16 vCPUs.", "r²SCAN relaxation in a fixed cell, 13 runs (48 atoms, 16 k-points): from 42 s (5 steps) to 94 s (14 steps) on 16 vCPUs (AMD EPYC), summing to 14 min.", "r²SCAN single point, 26 runs: from 18 s (12 atoms, 500 k-points) to 2.5 min (48 atoms, 5×5×5 k-mesh) on 16 vCPUs (AMD EPYC), summing to 33 min.", "r²SCAN single point (12 atoms, 64 k-points): 15 s on 4 vCPUs (AMD EPYC).", "Together these used 13 vCPU-hours.", "Its runs, timed or not, include those on the perfect crystal."]}}